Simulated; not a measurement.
{"material": "AlN with Sr on 8.33% of the cation sites and Ge on 8.33% of the cation sites, stress-free", "series": ["AlN with 4 X on cation sites and 4 Ge on cation sites, in a cell of 48 formula units, stress-free: the element X changes", "AlN with 4 Sr on cation sites and 4 X on cation sites, in a cell of 48 formula units, stress-free: the element X changes", "AlN with n Sr on cation sites and n Ge on cation sites, in a cell of 48 formula units, stress-free: the number n changes"], "method": "Plane-wave PAW DFT in our DFT code, with static nuclei, in a neutral periodic cell of 48 formula units, Al40Sr4Ge4N48. Structures were searched with the learned potential PET-MAD, which also proposed the steps, and relaxed on r²SCAN+rVV10's forces at the k-point (¼, ¼, ¼). Values in r²SCAN, PBEsol and LDA are each relaxed again in that functional, on its own lattice, and HSE06's are single points on the r²SCAN+rVV10 structures. Energies, gaps and charges are taken on four k-points that include Γ, after a search for lower electronic states, which also tries spin in the main method, and in the others if the gap is narrow. A gap is between the last filled and the first empty level there, a defect's included. The smooth cutoff is centred at 570 eV, or 510 eV in HSE06. The cell's size and c/a are free, and it keeps its hexagonal or cubic shape. The cations are in one fixed quasi-random arrangement. Coordinations are Hoppe's effective ones, with their weighted bond lengths. The layered structure is the wurtzite's own cell, relaxed with each column's mean buckling held at zero, so it needn't be a minimum. Rock salt and zinc blende have a quasi-random arrangement of their own. Two cells' levels are lined up by the mean electrostatic potential at their N atoms. There is no vibrational, surface or interface energy.", "known_errors": ["The checks against measurements give mean differences, for r²SCAN+rVV10 unless another method is named. Our marks were set beforehand. A value's is in brackets, and changes between compositions or stresses have to be within 50% of their size, with 80% going the right way.", "The lattice constant a, against AlScN and GaScN films: 0.8% off on 13 values (mark 1%); the changes are 31% off; 9 of 9 go the right way. This met our marks.", "The ratio c/a, against AlScN, AlBN, GaScN and ZnMgO films: 0.9% off on 20 values (mark 1.5%); the changes are 33% off; 12 of 12 go the right way. This met our marks.", "The HSE06 gap, against AlScN, AlBN, AlYN and ZnMgO films: 12% off on 13 values (mark 10%); the changes are 39% off; 7 of 8 go the right way. This missed our marks.", "The dopant's share past which rock salt is lower than wurtzite, against where it first appears in films: 33% off on 4 values (mark 25%). This missed our marks. It's 49% against 35 to 40% in AlScN, 37% against 58% in ZnMgO, and 19% against 30% in AlCrN.", "Other dopants weren't checked, nor the effects of vacancies or strain.", "VASP's r²SCAN+rVV10 differs by 1% on 7 energies (of 339 meV per formula unit on average).", "In undoped crystals, on 33 energies (of 350 meV per formula unit on average), the differences from the RPA are 3% for r²SCAN+rVV10, 5% for r²SCAN, 9% for PBEsol, 6% for LDA and 4% for HSE06.", "A doped cell's stress-free phases are searched twice, the second time harder. So a lower form may remain.", "Another quasi-random arrangement of the dopants changed 36 energies between phases by 5% on average, and 27 meV per formula unit at most."], "energy_over_the_wurtzite_phase_meV_per_formula_unit": {"layered hexagonal (held flat)": {"r²SCAN+rVV10": 322.3, "r²SCAN": 331.5, "PBEsol": 272.4, "LDA": 274.5, "HSE06": 318.1, "methods_agree_on_the_sign": "yes"}, "rock salt": {"r²SCAN+rVV10": 461.5, "r²SCAN": 502.3, "PBEsol": 356.4, "LDA": 351.2, "HSE06": 461.7, "methods_agree_on_the_sign": "yes"}, "zinc blende": {"r²SCAN+rVV10": 27.1, "r²SCAN": 27.4, "PBEsol": 26.5, "LDA": 26.5, "HSE06": 31.4, "methods_agree_on_the_sign": "yes"}}, "lowest_of_these": {"r²SCAN+rVV10": "wurtzite", "r²SCAN": "wurtzite", "PBEsol": "wurtzite", "LDA": "wurtzite", "HSE06": "wurtzite"}, "changes": {"from": "AlN, stress-free", "the layered hexagonal (held flat) phase's energy over the wurtzite phase's, in meV per formula unit": {"r²SCAN+rVV10": 104.9, "r²SCAN": 104.1, "PBEsol": 87.7, "LDA": 93.3, "HSE06": 102.2, "methods_agree_on_the_sign": "yes"}, "the rock salt phase's energy over the wurtzite phase's, in meV per formula unit": {"r²SCAN+rVV10": 160.6, "r²SCAN": 160.1, "PBEsol": 147.7, "LDA": 157.2, "HSE06": 171.3, "methods_agree_on_the_sign": "yes"}, "the zinc blende phase's energy over the wurtzite phase's, in meV per formula unit": {"r²SCAN+rVV10": -20.8, "r²SCAN": -20.9, "PBEsol": -18.0, "LDA": -18.6, "HSE06": -20.9, "methods_agree_on_the_sign": "yes"}, "the wurtzite phase's gap, in eV": {"r²SCAN+rVV10": -2.16, "r²SCAN": -2.18, "PBEsol": -1.94, "LDA": -2.07, "HSE06": -2.04, "methods_agree_on_the_sign": "yes"}, "the wurtzite phase's last filled and first empty levels, in eV": {"HSE06": [1.0, -1.04]}}, "phases": {"wurtzite": {"search": "PET-MAD relaxed 51 starts, of which 51 kept this phase, and r²SCAN+rVV10 refined 2.", "r²SCAN+rVV10": {"a_A": 3.171, "c_A": 5.1, "c_over_a": 1.608, "mean_u": 0.3812, "least_and_most_buckling_of_a_column_A": [0.32, 0.72], "volume_per_cation_site_A3": 22.2, "by_element": {"Al": {"coordination": 3.9, "bond_A": 1.899, "bader_charge_e": 2.49}, "Sr": {"coordination": 4.1, "bond_A": 2.349, "bader_charge_e": 1.41}, "Ge": {"coordination": 3.9, "bond_A": 1.891, "bader_charge_e": 2.05}, "N": {"coordination": 3.7, "bond_A": 1.901, "bader_charge_e": -2.36}}}, "r²SCAN": {"a_A": 3.176, "c_A": 5.108}, "PBEsol": {"a_A": 3.179, "c_A": 5.106}, "LDA": {"a_A": 3.153, "c_A": 5.065}, "gap_eV": {"r²SCAN+rVV10": 2.73, "r²SCAN": 2.72, "PBEsol": 2.17, "LDA": 2.35, "HSE06": 3.59}}, "layered hexagonal (held flat)": {"r²SCAN+rVV10": {"a_A": 3.374, "c_A": 4.289, "c_over_a": 1.271, "mean_u": 0.5, "least_and_most_buckling_of_a_column_A": [0.0, 0.0], "volume_per_cation_site_A3": 21.14, "by_element": {"Al": {"coordination": 4.3, "bond_A": 1.955, "bader_charge_e": 2.51}, "Sr": {"coordination": 5.0, "bond_A": 2.309, "bader_charge_e": 1.36}, "Ge": {"coordination": 4.8, "bond_A": 1.959, "bader_charge_e": 2.1}, "N": {"coordination": 4.1, "bond_A": 1.959, "bader_charge_e": -2.38}}}, "r²SCAN": {"a_A": 3.378, "c_A": 4.297}, "PBEsol": {"a_A": 3.386, "c_A": 4.283}, "LDA": {"a_A": 3.36, "c_A": 4.243}, "gap_eV": {"r²SCAN+rVV10": 2.45, "r²SCAN": 2.44, "PBEsol": 1.97, "LDA": 2.12, "HSE06": 3.23}, "last_filled_and_first_empty_levels'_shifts_from_the_wurtzite_phase_eV": {"HSE06": [0.43, 0.07]}}, "rock salt": {"search": "PET-MAD relaxed 51 starts, of which 51 kept this phase, and r²SCAN+rVV10 refined 2.", "r²SCAN+rVV10": {"a_A": 4.179, "volume_per_cation_site_A3": 18.25, "by_element": {"Al": {"coordination": 5.5, "bond_A": 2.038, "bader_charge_e": 2.52}, "Ge": {"coordination": 5.3, "bond_A": 2.01, "bader_charge_e": 2.08}, "Sr": {"coordination": 6.0, "bond_A": 2.336, "bader_charge_e": 1.38}, "N": {"coordination": 5.3, "bond_A": 2.043, "bader_charge_e": -2.39}}}, "r²SCAN": {"a_A": 4.188}, "PBEsol": {"a_A": 4.183}, "LDA": {"a_A": 4.148}, "gap_eV": {"r²SCAN+rVV10": 3.17, "r²SCAN": 3.17, "PBEsol": 2.54, "LDA": 2.61, "HSE06": 3.96}, "last_filled_and_first_empty_levels'_shifts_from_the_wurtzite_phase_eV": {"HSE06": [0.0, 0.37]}}, "zinc blende": {"search": "PET-MAD relaxed 51 starts, of which 51 kept this phase, and r²SCAN+rVV10 refined 2.", "r²SCAN+rVV10": {"a_A": 4.463, "volume_per_cation_site_A3": 22.22, "by_element": {"Al": {"coordination": 3.9, "bond_A": 1.9, "bader_charge_e": 2.49}, "Ge": {"coordination": 3.9, "bond_A": 1.891, "bader_charge_e": 2.0}, "Sr": {"coordination": 4.0, "bond_A": 2.351, "bader_charge_e": 1.4}, "N": {"coordination": 3.7, "bond_A": 1.901, "bader_charge_e": -2.35}}}, "r²SCAN": {"a_A": 4.469}, "PBEsol": {"a_A": 4.472}, "LDA": {"a_A": 4.436}, "gap_eV": {"r²SCAN+rVV10": 2.53, "r²SCAN": 2.54, "PBEsol": 2.0, "LDA": 2.1, "HSE06": 3.32}, "last_filled_and_first_empty_levels'_shifts_from_the_wurtzite_phase_eV": {"HSE06": [0.18, -0.1]}}}, "r²SCAN+rVV10_structure_of_the_wurtzite_phase": {"cell_A": [[9.513, 0.0, 0.0], [0.0, 10.984, 0.0], [0.0, 0.0, 10.2]], "fractional_positions": {"Al": "0.0011 0.9972 0.9985; 0.1638 0.2486 0.9956; 0.0001 0.1654 0.2463; 0.1600 0.4093 0.2524; 0.9968 0.9988 0.4987; 0.1635 0.2544 0.4981; 0.9955 0.1668 0.7468; 0.1618 0.4089 0.7436; 0.0049 0.5000 0.9934; 0.1637 0.7493 0.0093; 0.9976 0.6647 0.2547; 0.1619 0.9198 0.2462; 0.9972 0.5024 0.5051; 0.1499 0.7540 0.4969; 0.9980 0.6690 0.7481; 0.1542 0.9175 0.7596; 0.3314 0.9929 0.9849; 0.4999 0.2558 0.0108; 0.3307 0.1694 0.2422; 0.5007 0.4136 0.2329; 0.4957 0.2519 0.4901; 0.3314 0.1587 0.7569; 0.3252 0.4983 0.0213; 0.4995 0.7415 0.0072; 0.5048 0.9214 0.2550; 0.5125 0.7515 0.4985; 0.5038 0.9123 0.7558; 0.8301 0.2613 0.9878; 0.6668 0.1644 0.2598; 0.6699 0.9970 0.5015; 0.8348 0.2474 0.4996; 0.6638 0.1679 0.7357; 0.8386 0.4213 0.7465; 0.6728 0.5044 0.0063; 0.8403 0.7469 0.9921; 0.8349 0.9204 0.2600; 0.6714 0.5013 0.4984; 0.8367 0.7516 0.5049; 0.6779 0.6713 0.7450; 0.8423 0.9139 0.7450", "Sr": "0.3305 0.0087 0.5087; 0.5080 0.4034 0.7674; 0.3318 0.6711 0.7584; 0.6714 0.0114 0.9889", "Ge": "0.3291 0.6656 0.2478; 0.3289 0.4933 0.4904; 0.8395 0.4145 0.2514; 0.6748 0.6695 0.2557", "N": "0.9947 0.0021 0.1862; 0.1605 0.2507 0.1818; 0.9991 0.1675 0.4351; 0.1543 0.4199 0.4352; 0.9997 0.0066 0.6862; 0.1632 0.2430 0.6892; 0.9936 0.1671 0.9375; 0.1703 0.4154 0.9375; 0.9989 0.4987 0.1875; 0.1621 0.7474 0.1976; 0.9924 0.6605 0.4379; 0.1357 0.9048 0.4226; 0.0029 0.5003 0.6910; 0.1349 0.7676 0.6765; 0.0064 0.6621 0.9405; 0.1618 0.9115 0.9506; 0.3341 0.9982 0.1909; 0.5057 0.2438 0.1947; 0.3262 0.2059 0.4172; 0.5048 0.4236 0.4320; 0.3276 0.9915 0.7398; 0.4896 0.2118 0.6655; 0.3359 0.1716 0.9467; 0.4983 0.4265 0.0060; 0.3228 0.4979 0.2095; 0.5058 0.7438 0.1979; 0.3320 0.6666 0.4388; 0.5248 0.9033 0.4321; 0.3104 0.4800 0.6622; 0.5332 0.7614 0.6752; 0.3288 0.6610 0.9924; 0.4795 0.8911 0.9377; 0.6720 0.0016 0.2180; 0.8310 0.2543 0.1856; 0.6692 0.1692 0.4436; 0.8359 0.4142 0.4351; 0.6733 0.9993 0.6980; 0.8344 0.2556 0.6846; 0.6584 0.2158 0.9143; 0.8371 0.4261 0.9384; 0.6795 0.5048 0.1969; 0.8340 0.7506 0.1892; 0.6748 0.6640 0.4356; 0.8346 0.9148 0.4467; 0.6956 0.5145 0.6760; 0.8383 0.7505 0.6885; 0.6684 0.6648 0.9408; 0.8655 0.8989 0.9254"}}, "run_times": ["one phase's search with PET-MAD, and its r²SCAN+rVV10 relaxations in our DFT code, 6 runs (96 atoms): 115 to 238 s each on 8 vCPUs (AMD EPYC, AMD EPYC 9755, Intel Xeon).", "one route's r²SCAN+rVV10 relaxations and elastic bands in our DFT code, with starts and steps from PET-MAD (96 atoms): 681 s on 8 vCPUs (AMD EPYC 9755).", "r²SCAN+rVV10 single points in our DFT code, with a search for lower electronic states and Bader charges (96 atoms): 466 s on 8 vCPUs (AMD EPYC 9755).", "the phases, bands and saddle relaxed again in r²SCAN, in our DFT code, with steps from PET-MAD (96 atoms): 519 s on 8 vCPUs (AMD EPYC 9755).", "r²SCAN single points in our DFT code, with a search for lower electronic states (96 atoms): 134 s on 8 vCPUs (AMD EPYC 9755).", "the phases, bands and saddle relaxed again in PBEsol, in our DFT code, with steps from PET-MAD (96 atoms): 409 s on 8 vCPUs (AMD EPYC 9755).", "PBEsol single points in our DFT code, with a search for lower electronic states (96 atoms): 75 s on 8 vCPUs (AMD EPYC 9755).", "the phases, bands and saddle relaxed again in LDA, in our DFT code, with steps from PET-MAD (96 atoms): 337 s on 8 vCPUs (AMD EPYC 9755).", "LDA single points in our DFT code, with a search for lower electronic states (96 atoms): 65 s on 8 vCPUs (AMD EPYC 9755).", "HSE06 single points in our DFT code, with a search for lower electronic states (96 atoms): 33 s on one H100."]}